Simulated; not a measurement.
{"formula": "Fe3F8·2H2O", "space_group": "P-1", "property": "electronic permittivity and Born charges", "method": {"name": "HSE06 perturbation theory, with the ions held, on the structure from r²SCAN+U (U = 2.5 eV on Fe), in its magnetic order", "program": "dft", "known_error": "In our tests of HSE06 on 15 magnetic insulators, beside four in which it gave no value or didn't finish, the electronic permittivity was typically 6% from the measured one, and no crystal's mean error was much over 10%, except in two compounds of Eu, whose values were 20 and 51% too high, but no tested crystal was molecular or hydrogen-bonded."}, "notes": ["The indices and the reflectance, at normal incidence, hold well below the gap and above the vibrations, and the polarisability is by Clausius and Mossotti's relation. A single permittivity is a mean over directions, and the single index and the reflectance follow from the mean electronic permittivity. The principal indices are listed lowest first, and the birefringence is their spread.", "Tensors have x along a and y in the plane of a and b, and a Born tensor is that of the atom at its site's listed position, with a row for each direction of the field. An element's sites are numbered in the structure's order.", "The structure's stability wasn't tested in HSE06.", "The remaining notes are on the crystal's structure and ground state.", "The crystal's structure is within 0.1 Å of space group C2/m.", "In our tests on five chlorides and bromides, the gap in r²SCAN with a U was up to 1.5 eV too narrow. We have tested no fluoride, whose gap may be several eV too narrow.", "r²SCAN+U can choose the wrong magnetic order, or give one to a crystal that really has none.", "With a U, an order of the d orbitals can distort a crystal far more than it really does."], "caution": "Some of these results are doubtful; see the notes after them.", "values": {"electronic_permittivity": 2.5, "refractive_index": 1.58, "principal_refractive_indices": [1.541, 1.567, 1.632], "birefringence": 0.091, "reflectance_below_the_gap": 0.051, "electronic_polarisability_Å3_per_formula_unit": 14.7, "electronic_permittivity_tensor": [[2.44, -0.06, 0.09], [-0.06, 2.45, -0.05], [0.09, -0.05, 2.61]], "born_charges_e": [{"site": "Fe1", "mean": 3.67, "tensor": [[3.85, -0.27, 0.05], [0.26, 3.72, 0.1], [-0.06, 0.16, 3.45]]}, {"site": "Fe2", "mean": 3.7, "tensor": [[3.73, 0.27, 0.12], [-0.29, 3.82, 0], [0.21, -0.02, 3.57]]}, {"site": "Fe3", "mean": 2.29, "tensor": [[2.21, -0.05, -0.08], [-0.06, 2.16, 0.05], [-0.07, 0.1, 2.49]]}, {"site": "O", "mean": -0.93, "tensor": [[-0.99, -0.08, -0.02], [-0.08, -1.0, -0.04], [-0.04, -0.09, -0.8]]}, {"site": "H1", "mean": 0.52, "tensor": [[0.75, -0.16, 0.1], [-0.09, 0.33, -0.07], [0.15, -0.09, 0.47]]}, {"site": "H2", "mean": 0.53, "tensor": [[0.33, -0.08, -0.07], [-0.16, 0.79, 0.12], [-0.1, 0.18, 0.48]]}, {"site": "F1", "mean": -1.22, "tensor": [[-1.1, 0.23, 0.23], [0.17, -0.77, -0.29], [0.22, -0.28, -1.8]]}, {"site": "F2", "mean": -1.25, "tensor": [[-1.53, 0.83, 0], [0.83, -1.55, 0], [0.01, 0.01, -0.66]]}, {"site": "F3", "mean": -1.27, "tensor": [[-1.6, -0.87, -0.01], [-0.87, -1.57, 0], [0.01, 0.02, -0.63]]}, {"site": "F4", "mean": -1.22, "tensor": [[-0.76, 0.15, -0.28], [0.23, -1.08, 0.21], [-0.29, 0.14, -1.8]]}]}, "structure": {"cell": {"a": 5.297, "b": 5.3, "c": 7.389, "alpha": 71.39, "beta": 71.06, "gamma": 89.12}, "sites": [["Fe", "1a", 0, 0, 0], ["Fe", "1e", 0.5, 0.5, 0], ["Fe", "1f", 0.5, 0, 0.5], ["O", "2i", 0.2507, 0.7531, 0.4428], ["H", "2i", 0.1084, 0.8192, 0.3895], ["H", "2i", 0.3149, 0.6068, 0.3929], ["F", "2i", 0.1636, 0.0643, 0.7126], ["F", "2i", 0.1728, 0.6738, 0.0612], ["F", "2i", 0.3035, 0.1938, 0.0023], ["F", "2i", 0.4347, 0.3437, 0.2873]], "relaxed_in": "r²SCAN+U (U = 2.5 eV on Fe)", "starting_structure": "a measured one from the Crystallography Open Database"}, "ground_state": {"method": "r²SCAN+U", "program": "dft", "energy_above_hull_meV_per_atom": 0, "magnetic_order": "ferrimagnetic", "kind_of_order_is_decided_in_this_method": false}, "notes_on_the_results": {"notes": ["Where the gap without exact exchange is narrow or closed, as it is here, HSE06's electronic permittivity can be far off.", "The remaining notes are on the crystal's structure and ground state.", "The crystal's relaxation began in space group C2/m with 17 atoms in the primitive cell, and didn't keep that symmetry.", "The magnetic order is undecided, since the lowest states are too close to rank with confidence."]}, "run_times": {"this_property": ["HSE06 single point (17 atoms, 48 k-points, spin-polarised): 5.4 min on 16 vCPUs (AMD EPYC).", "HSE06 DFPT permittivity and Born charges with their ground state (17 atoms, 48 k-points, further k-points of its own for the field's response, spin-polarised): 7.6 min on 32 vCPUs (AMD EPYC).", "Together these used 5.5 vCPU-hours."]}}